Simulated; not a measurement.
{"formula": "AgMgRuF6", "space_group": "P-31c", "property": "band gap and magnetic moments under pressure", "method": {"name": "r²SCAN, from cells of slightly less and more volume with the shape and atoms relaxed, at 0 K", "program": "dft", "known_error": "In our tests of r²SCAN on nine mostly stiff crystals without moments, the gap's dE/d ln V was on average 1.0 eV from the measured one and its dE/dP 7 meV per GPa, though a soft crystal's error per GPa can be many times that, and those tests say nothing of a magnet's slopes."}, "notes": ["The remaining notes are on the crystal's structure and ground state.", "r²SCAN can choose the wrong magnetic order, or give one to a crystal that really has none."], "caution": "The crystal's structure or ground state is in some doubt; see the notes after the results.", "structure": {"cell": {"a": 5.303, "c": 10.367}, "sites": [["Ag", "2b", 0, 0, 0], ["Mg", "2c", "1/3", "2/3", 0.25], ["Ru", "2d", "2/3", "1/3", 0.25], ["F", "12i", 0.0013, 0.3579, 0.1488]], "relaxed_in": "r²SCAN", "starting_structure": "a calculated one from the Alexandria database"}, "values": {"gap_slope_with_pressure_meV_per_GPa": -31.4, "gap_slope_with_log_volume_eV": 1.61, "least_direct_gap_slope_with_log_volume_eV": 1.61, "log_moment_slope_with_log_volume": 0.08, "hydrostatic_bulk_modulus_GPa": 51.3}, "ground_state": {"method": "r²SCAN", "program": "dft", "energy_above_hull_meV_per_atom": 64, "band_gap_eV": 0.78, "magnetic_order": "ferromagnetic", "kind_of_order_is_decided_in_this_method": false}, "notes_on_the_results": {"notes": ["With 2% less and more volume (steps of 0.02 in ln V), and the shape and atoms relaxed, in the same magnetic order, the pressure changes by +1.08 and −0.97 GPa, which is a bulk modulus of 51.3 GPa. Each 1% of volume changes a by 0.10% and c by 0.80%.", "The r²SCAN gap changes by −35 meV when squeezed and by +30 meV when stretched, so dE/d ln V is 1.61 eV and dE/dP is −31.4 meV per GPa.", "The gap stays direct, so the least direct gap has nearly the same slope.", "The integral of the spin density's size, which is 0.13 μB per atom, changes by −0.16% when squeezed and by +0.16% when stretched, so d ln m/d ln V is 0.08. The net moment doesn't change.", "The remaining notes are on the crystal's structure and ground state.", "The magnetic order is undecided, since the lowest states are too close to rank with confidence.", "The gap depends on the order: in r²SCAN and on the same k-points, another state, with opposed spins and no net moment, has a gap that is 0.07 eV wider.", "Without a U, the gap in r²SCAN of a compound with moments on an open d shell can be several times too narrow.", "The ground state leaves out spin–orbit coupling, which is strong on Ru, and can change or remove the moments, and with them the order and any gap."]}, "run_times": {"this_property": ["r²SCAN relaxation in a fixed cell, 5 runs (18 atoms, 196 k-points, spin-polarised): from 18 s (1 step) to 44 s (4 steps) on 16 vCPUs (Intel Xeon), summing to 2.3 min.", "r²SCAN single point with band energies, 3 runs (18 atoms, 196 k-points, bands at 31 k-points, spin-polarised): 17 to 21 s each on 16 vCPUs (Intel Xeon), summing to 57 s.", "Together these used 52 vCPU-minutes."]}}